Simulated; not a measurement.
{"formula": "SrRhPtSi2", "space_group": "I-4m2", "property": "orbital make-up of the electronic states", "method": {"name": "r²SCAN, with Löwdin's projections of the states", "program": "our DFT code", "known_error": "In our tests on 61 crystals, our DFT code and VASP agreed within 0.05 eV on a centre and 1 point on a share nine times in ten, but another choice of orbitals often changes a share by 10 to 60% of itself, and typically moves a centre by 0.1 eV, or by 0.3 for an early metal's d and 0.7 for a metal's p."}, "notes": ["Our DFT code projects the states on free atoms' orbitals, made orthogonal by Löwdin's method, and our own script averages over energy, so counts and shares are approximate.", "A shell's centre is the mean energy of the middle 80% of its filled states, over all its element's atoms, and its marks are the means around their 10% and 90% points. Its count includes its share of the bonds, so a formally empty shell has one too.", "Energies are from the Fermi level, and states are counted down to −12 eV, or −17 for Si 3p. A shell may have gaps between its marks, so its centre is a mean and needn't be a level. Weight in a distant band can pull a mark far out, and the centre too.", "Densities of states are of both spins, and are converged to about 5%, except beside narrow peaks and in dips. Those at the Fermi level are averaged over about 0.1 eV, so beside a steep edge they take in its tail.", "The rest of the states lies in shells that aren't named, such as most elements' outer s, or in no orbital, as between the atoms. Most metals' empty p shells aren't projected on, so their neighbours' counts and shares take in part of that weight.", "The empty d shell of Sr is projected on for the shares, and not for the counts.", "The d shell of Sr is wide enough to take in part of the neighbours' states, so its weight at the Fermi level can be too high.", "These states are calculated without spin–orbit coupling, which would split Pt 5d."], "structure": {"cell": {"a": 4.141, "c": 10.449}, "sites": [["Sr", "2a", 0, 0, 0], ["Rh", "2c", 0, 0.5, 0.25], ["Pt", "2d", 0, 0.5, 0.75], ["Si", "4e", 0, 0, 0.3726]], "relaxed_in": "r²SCAN", "starting_structure": "a calculated one from the Alexandria database"}, "values": {"filled_shells": {"Rh 4d": {"electrons_per_atom": 8.5, "centre_eV": -3.32, "lower_mark_eV": -5.7, "upper_mark_eV": -1.6}, "Pt 5d": {"electrons_per_atom": 9.0, "centre_eV": -4.65, "lower_mark_eV": -6.5, "upper_mark_eV": -2.5}, "Si 3p": {"electrons_per_atom": 3.0, "centre_eV": -3.91, "lower_mark_eV": -6.7, "upper_mark_eV": -0.8}}, "states_at_the_fermi_level_per_eV_per_atom": 0.59, "mean_states_per_eV_per_atom_in_ranges_from_the_fermi_level": {"−1.5 to 0 eV": 0.39, "−0.3 to 0 eV": 0.45, "0 to 0.3 eV": 0.65, "0 to 1.5 eV": 0.48}, "shares_at_the_fermi_level_percent": {"Rh 4d": 32, "Si 3p": 28, "Pt 5d": 16, "Sr 4d": 14, "the rest": 10}, "states_at_the_fermi_level_per_eV_per_atom_of_its_element": {"Sr 4d": 0.41, "Rh 4d": 0.95, "Pt 5d": 0.48, "Si 3p": 0.41}}, "ground_state": {"method": "r²SCAN", "program": "our DFT code", "energy_above_hull_meV_per_atom": 58, "magnetic_order": "none"}, "notes_on_the_results": {"notes": ["Within 1.5 eV of the Fermi level the density of states, per eV and atom and averaged over about 0.1 eV, is highest (0.66) at +0.20 eV. It stays above half of that from −0.33 to +1.03 eV. Within 1.5 eV of the Fermi level it is lowest (0.27) at −0.65 eV."]}, "run_times": {"this_property": ["Our DFT code, r²SCAN single point with density of states, 2 runs (5 atoms, 9×9×9 k-mesh, 17×17×17 k-mesh for the density of states): 46 to 50 s each on 4 vCPUs (AMD EPYC).", "Of these, the runs added for the analysis of the shells (methods run: r²SCAN) used 3.1 vCPU-minutes.", "Of these, the runs added for the analysis of the Fermi level (methods run: r²SCAN) used 3.3 vCPU-minutes.", "A calculation may also rest on runs that weren't added for it."]}}